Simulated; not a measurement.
{"formula": "HfO2", "space_group": "Pca2_1", "property": "point defect", "of": {"defect": "interstitial Ni"}, "method": {"name": "r²SCAN supercell at one k-point, searched from several starting structures in PBEsol, relaxed in VASP, given its energies by single points in our DFT code, corrected for its size, and set against HSE06's band edges, with VASP's changes of energy in a larger supercell of 192 atoms", "program": "VASP 6.6.1 for the supercells' structures, with our DFT code for their energies, our DFT code for the band edges and the permittivity, and pydefect 0.10.1 for the correction", "known_error": "Twenty-nine levels of Ti to Cu, nearly all in tetrahedral semiconductors, were 0.2 eV from measured ones on average, but both in gaps of over 3.5 eV were 0.8 too high; formation energies were 0.5 eV off for Schottky and Frenkel pairs, nearly all in halides, and a like calculation of neutral oxygen vacancies was 0.8 eV off; those tests had no larger supercell. All those tests but the oxygen vacancies' had VASP's energies for the supercells, and not our DFT code's. The cells weren't relaxed again in our DFT code, which would usually change the energies only slightly. A capture's relaxation and emission peak are more sensitive to that."}, "notes": ["Charges from +4 to −2 were calculated, in a supercell of 96 atoms whose images lie 10.5 Å apart. There, at one mean-value k-point, away from Γ, VASP relaxed 47 defect structures with PBEsol, and then, with r²SCAN, the best at each charge that the defect held. A relaxation stops, often at its first step in the second functional, once it is predicted to gain under 4 meV more in the first or 8 meV in the second, and that gain is counted. One that runs out of steps may have up to 50 meV left. The size correction (after Kumagai and Oba) uses a static permittivity of 19 to 24 by axis.", "Where Ni has a partly filled d or f shell, its levels are less sure, since r²SCAN misplaces such a shell.", "The remaining notes are on the crystal's structure and ground state.", "The gap in r²SCAN is typically 20 to 30% too narrow, by our tests."], "values": {"host_band_gap_eV": 6.08, "stable_charges": [4, 3, 2, 1, 0, -2], "further_charges_may_be_stable": true, "transition_levels": [{"charges": "+4/+3", "above_valence_band_eV": 0.75, "below_conduction_band_eV": 5.33}, {"charges": "+3/+2", "above_valence_band_eV": 1.11, "below_conduction_band_eV": 4.97}, {"charges": "+2/+1", "above_valence_band_eV": 2.54, "below_conduction_band_eV": 3.54}, {"charges": "+1/0", "above_valence_band_eV": 3.93, "below_conduction_band_eV": 2.15}, {"charges": "0/-2", "above_valence_band_eV": 4.87, "below_conduction_band_eV": 1.21}], "formation_energy_with_fermi_level_at_valence_band_top_eV": {"+4": -4.19, "+3": -3.44, "+2": -2.33, "+1": 0.21, "0": 4.15, "-1": 9.34, "-2": 13.89}, "formation_energy_with_fermi_level_in_mid_gap_eV": 3.26, "growth_for_these_energies": {"favours_the_defect": "most", "chemical_potentials_from_elements_at_0_K_eV": {"Ni": 0.0}, "in_equilibrium_with": ["elemental Ni"]}, "unpaired_electrons": {"+4": 0, "+3": 1, "+2": 2, "+1": 1, "0": 0, "-2": 0}, "capture_of_a_carrier": {"charge_before": 2, "captures": "electron", "zero_phonon_line_eV": 3.54, "relaxation_energy_eV": 1.68, "mean_phonon_energy_meV": null, "huang_rhys_factor": null, "classical_barrier_to_nonradiative_capture_eV": null, "emission_peak_if_radiative_eV": 1.86, "emission_width_at_300_K_eV": 0.78}}, "structure": {"cell": {"a": 5.247, "b": 5.031, "c": 5.06}, "sites": [["Hf", "4a", 0.0325, 0.233, 0], ["O", "4a", 0.133, 0.43, 0.3602], ["O", "4a", 0.2321, 0.9611, 0.7499]], "relaxed_in": "r²SCAN", "starting_structure": "a calculated one from the Materials Project"}, "ground_state": {"method": "r²SCAN", "program": "our DFT code", "energy_above_hull_meV_per_atom": 20, "magnetic_order": "none"}, "notes_on_the_results": {"notes": ["Aligned by the mean electrostatic potential, HSE06's valence-band top lies 0.71 eV below r²SCAN's, and its conduction-band bottom 0.47 eV above r²SCAN's, whose gap is 4.90 eV with the supercell's settings. These values leave out spin–orbit coupling, which narrows the ground state's gap by 0.05 eV. Unless it is said below, a deep level stays put while those edges move, so its depth changes by that edge's shift.", "The formation energies and levels are from single points in our DFT code with r²SCAN, at the same k-point, on the structures that VASP relaxed: the perfect cell's and the defect's at charges of +4, +3, +2, +1, 0, −1 and −2. The elements' energies are our DFT code's too, as the chemical potentials are. The structures, the spins, the orbitals that decide which states count, the changes in the larger supercell and the relaxation that follows a capture are VASP's. So are r²SCAN's own gap and band edges above, and the energy by which the perfect crystal traps a carrier, which therefore compares only roughly with the energies here.", "With r²SCAN, VASP also relaxed the states that are stable or nearly so in a larger supercell, of 192 atoms whose images lie 14.3 Å apart, and corrected them likewise. That changed their energies by +0.54 eV at +4, +0.26 eV at +3, +0.13 eV at +2, 0.00 eV at +1, −0.02 eV at 0, −0.01 eV at −1 and −0.01 eV at −2. The results include those changes, while the structures, the relaxation that follows a capture and any other state's energy are the first cell's. Counting from the valence-band top, the first cell alone gave (+4/+3) at 1.02 eV; (+3/+2) at 1.25 eV; (+2/+1) at 2.66 eV; (+1/0) at 3.95 eV; (0/−2) at 4.87 eV. A still larger cell might move (+4/+3), (+3/+2) and (+2/+1) by up to as much again, either way.", "The level (0/−2) takes more than one electron at once (negative U), and there the charge −1 lies 0.32 eV higher.", "At a charge of +2, with two unpaired electrons and 74% of the atoms' spin on one Ni, it has 6 O at 1.91 to 2.13 Å. At a charge of +1, with one unpaired electron and 75% of the atoms' spin on one Ni, it has 5 O at 1.90 to 2.17 Å. At a charge of +3, with one unpaired electron and 68% of the atoms' spin on one Ni, it has 6 O at 1.82 to 2.04 Å. At a charge of +4, it has 6 O at 1.83 to 1.91 Å, and one O atom has moved 0.8 Å towards it. At a charge of 0, it has 4 O at 1.83 to 2.20 Å.", "At a charge of +2 the defect can capture an electron from the conduction-band bottom, which frees 3.54 eV. The atoms then move, and give 1.68 eV to phonons, so the emission peaks at 1.86 eV. Of that relaxation, 0.28 eV is the correction for the cell's size, mostly for the ions' polarisation beyond it. The motion and its forces are only those within the cell. By the forces that set off that motion, the phonons' mean energy is 46 meV, and so the Huang–Rhys factor is 36. That makes the band 0.66 eV wide at half its height in the cold, and 0.78 eV at 300 K. The two states' parabolas cross 0.51 eV up, which is the classical barrier to capture without light. Any error in HSE06's gap passes into these energies. The atoms' path between the two charges isn't known, so the phonons' energy, the Huang–Rhys factor and the barrier can't be trusted. This isn't the light of a transition within Ni's own d or f shells, which wasn't calculated. The electron is taken from its band's edge, though by this method it first traps itself in this crystal, by 0.36 eV, which would lower the zero-phonon line by as much. In our tests in GaN, this method's emission peaks were 0.15 to 0.9 eV too low.", "With the Fermi level less than 1.16 eV above the valence-band top its energy is below zero, so it would form until it had pushed the Fermi level back.", "The size correction reaches 1.6 eV in the first supercell, so the energy at a charge of +4 is less sure. By this method, the last hole at a charge of +4 is bound hardly more deeply, if at all, than one that traps itself in the perfect crystal, which gains 0.57 eV with its self-interaction avoided. So it may belong or pass to the host, and that charge may not be stable. Its structure at a charge of −2 isn't described here, and may differ by bonds that are broken or made. No charge more positive than +4 was calculated, though it may reach one, so a level may be missing, and the formation energy too high. Only its likeliest places were calculated, so a lower one may have been missed. Only the nearest neighbours are listed, so longer bonds may be left out. HSE06 often makes so wide a gap too narrow, by a few tenths of an eV or, in the widest, by over 2 eV, so levels may lie further from one edge or both than is given, and one just inside the true gap may be missed. The edges' error also passes into the formation energies of charged states, and of those with a shallow or localised carrier.", "The functionals r²SCAN and HSE06 agree that this defect can turn positive (a donor level) or negative (an acceptor level), and that it is stable at a charge of +4, +3, +2, +1, 0 and −2. A level counts here however deep it is, and needn't dope the crystal. Further charges may be stable in r²SCAN. The defect has no settled list of charges in DD-RSH-CAM. Of the levels that can be compared, (+2/+1) differs most: r²SCAN, HSE06 and DD-RSH-CAM put it 42%, 46% and 66% of the way up their gaps, and differ by 24% of the gap. Levels that aren't settled in DD-RSH-CAM are left out of this comparison, and the functionals may differ more on those. These results aren't independent: each hybrid starts from r²SCAN's structures and spins and tries no other charge, and r²SCAN takes HSE06's band edges. The programs differ too, since r²SCAN's energies are our DFT code's and a hybrid's are VASP's, which can account for part of any disagreement. In r²SCAN, the two programs put this defect's levels up to 0.09 eV apart, or 1.5% of the gap.", "The remaining notes are on the crystal's structure and ground state.", "The crystal lies 20 meV per atom above another structure of this formula, a measured one (COD 1528988) in space group P2_1/c."]}, "run_times": {"this_property": ["Our DFT code, r²SCAN single point, 9 runs: from 13 s (12 atoms, 96 k-points) to 97 s (97 atoms, 1 k-point, spin-polarised, charged cell) on 4 vCPUs, summing to 11 min.", "Our DFT code, HSE06 single point with band energies (12 atoms, 36 k-points, bands at 10 k-points): 60 s on 16 vCPUs (AMD EPYC).", "Our DFT code, r²SCAN single point with band energies (12 atoms, 128 k-points, bands at 4 k-points): 17 s on 4 vCPUs (AMD EPYC).", "Our DFT code, r²SCAN DFPT Γ-point phonons, permittivity and Born charges with their ground state (12 atoms, 96 k-points, further k-points of its own for the field's response): 32 s on 16 vCPUs (AMD EPYC).", "pydefect, finite-size charge corrections, 56 runs: 2 to 4 s each on 4 vCPUs (AMD EPYC), summing to 2.2 min.", "Its runs, timed or not, include those on the perfect crystal, and any on an element, but not those behind its hull of competing phases."]}}